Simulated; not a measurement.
{"formula": "Au5Bi4", "space_group": "I4/mmm", "property": "electric field gradients and quadrupole couplings", "method": {"name": "r²SCAN", "program": "dft", "known_error": "These runs use's own PAW data, which differ from the ground state's."}, "notes": ["Spin–orbit coupling is left out, which can move the gradients at and beside Au and Bi. In our tests it moved some heavy elements' by next to nothing, and Bi's in Bi₂Se₃ by over half."], "values": {"sites": {"Au1": {"Vzz_1e21_V_per_m2": 5.97, "asymmetry": 0.0, "isotope": "197Au", "quadrupole_coupling_size_MHz": 78.9, "highest_NQR_line_MHz": 39.4}, "Au2": {"Vzz_1e21_V_per_m2": -3.56, "asymmetry": 0.17, "isotope": "197Au", "quadrupole_coupling_size_MHz": 47.1, "highest_NQR_line_MHz": 23.7}, "Bi": {"Vzz_1e21_V_per_m2": 33.5, "asymmetry": 0.44, "Vzz_axis": "at right angles to c", "isotope": "209Bi", "quadrupole_coupling_size_MHz": 342, "highest_NQR_line_MHz": 56.1}}}, "structure": {"cell": {"a": 9.798, "c": 4.423}, "sites": [["Au", "2a", 0, 0, 0], ["Au", "8h", 0.331, 0.331, 0], ["Bi", "8i", 0.2921, 0, 0]], "relaxed_in": "r²SCAN", "starting_structure": "a calculated one from the Alexandria database"}, "ground_state": {"method": "r²SCAN", "program": "dft", "energy_above_hull_meV_per_atom": 108, "magnetic_order": "none"}, "notes_on_the_results": {"notes": ["The gradients are for atoms at rest. Vzz is the tensor's principal value of largest size. A coupling is the size of eQVzz/h, for the isotope's tabulated quadrupole moment Q (Stone, IAEA, INDC(NDS)-0833, 2021, and for Bi arXiv:2503.19488). A site's number counts its element's sites in the structure's order.", "By Löwdin's projections in the DFT code, Bi's p orbital along the axis of Vzz holds 1.02 electrons, and the two across it 1.13 each on average. These counts move charge from anions to cations, so they compare only between sites with like neighbours, and to about 0.03 electron. In our tests an imbalance of under 0.2 electron followed the gradient poorly.", "The gradient at Au1 and Au2 is less sure than the known error says. Those of linear gold(I) were 11 to 38% too small, and those of square-planar gold(III) up to 1.9 mm/s off, most of all where the measured one is near zero.", "At Au1 and Au2, a coarser mesh of k-points may change the gradient by up to a quarter, or by 0.04 × 10²¹ V/m² where it is small.", "The remaining notes are on the crystal's structure and ground state.", "Spin–orbit coupling takes the ground state's density of states at the Fermi level from 0.32 to 0.39 per eV per atom."]}, "run_times": {"this_property": ["r²SCAN single point with electric field gradients (9 atoms, 2,187 k-points): 1.8 min on 4 vCPUs (Intel Xeon).", "r²SCAN single point with electric field gradients on a coarser k-mesh as a check (9 atoms, 1,029 k-points): 41 s on 4 vCPUs (Intel Xeon).", "r²SCAN single point (9 atoms, 648 k-points): 63 s on 4 vCPUs (Intel Xeon).", "Together these used 14 vCPU-minutes."]}}